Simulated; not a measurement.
{"step": "AlI3* → AlI2* + I*", "covered_by": "CH2CHCH2*, 3 in the cell, or 3.2 a nm²", "face": "NiAl(110)", "about": "Part of a network of reactions for the thermal atomic layer deposition of NiAl on itself. The slab was cut from the crystal at rev-vdW-DF2's lattice (a = 2.881 Å), and is 6.2 Å thick, with its lowest 50% of atoms held and Al and Ni outermost. In rev-vdW-DF2 it had the lowest surface energy of 8 endings of 5 low-index faces that aren't polar, each in its smallest cell, at chemical potentials midway between those of the film's equilibria with its two neighbouring solids. In rev-vdW-DF2's tests of this slab with Cl, CO and an adatom, a finer k-mesh than the energies' moved an energy of adsorption by up to 0.02 eV (1.2%), a wider cell (where the site was the same) by 0.01 eV (1.1%), and more held layers by 0.04 eV (2.9%), where the percentages are of those energies' mean size.", "method": "Plane-wave PAW DFT in our DFT code. rev-vdW-DF2 made the structures and vibrations, from starts that learned potentials proposed, and r²SCAN+rVV10, optB88-vdW and RPBE are single points on those structures. optB88-vdW is close kin to rev-vdW-DF2, so their agreement shows little. RPBE has no dispersion, so it binds large fragments too weakly, to the slab and to each other. A star marks what is adsorbed. Energies are electronic, with no zero-point energy unless they say so. PET-MAD ran with D3 dispersion. The slab is Al32Ni32, with its lowest 32 atoms held, in a cell of 0.94 nm² by 25 Å, with a dipole correction. Its k-mesh is 2×2 shifted for structures and 3×3 for energies, which are extrapolated from a Gaussian smearing of 0.2 eV. Each energy had a search for lower electronic states. rev-vdW-DF2's also tested for a magnet, and the other methods have spin only where it found one. In a bond or a structure the slab's atoms are marked (s) and the layer's (l), and z is from the slab's highest atom under the layer alone. Atoms count as bonded within 1.22 times the sum of their covalent radii plus 0.1 Å, and hollows of different stacking aren't told apart. Wavenumbers are with the slab held still, so by the reduced mass the stretch of a bond to one of its atoms is too low, by up to about half where that atom is much the lighter. The layer is held still too, so the stretch of a heavy atom's bond to one of its light atoms can be several times too low. The layer's copies are spectators, and whatever the equation names is added to them. Every structure has that same count, which stay whole on the slab but are arranged anew, and its energy is taken against the layer alone, as its own search arranged it, which needn't be the lowest way. What is added can squeeze the spectators into the rest of a small cell, which can cost more than on a wide face at this coverage. Only a metal atom that is added, bare or in a complex, may bond to spectators, and not if one of its ligands is their like. Any other bond to one counts as another species, and so as another step. Whether such a layer would form, or last at a process's temperature, isn't tested here. Each reactant and product is at its lowest found, in a cell of its own with the whole layer. But AlI3* was sought by landing the free molecule, so a lower form may lie behind a barrier. A path may pass through such a form, and the values still count from the given one.", "the_layer_alone_in_rev-vdW-DF2": {"copies_by_their_bonds": {"C to 1 Ni (×3)": 2, "C to 1 Al; C to 1 Ni (×2)": 1}}, "search": "The learned potential PET-MAD began 18 scans and 40 guesses with the bonds half made, tried tops in 96 further arrangements of the spectators, and refined the lowest. DFT tried 3 of its lowest paths, and a lower one may exist. Moves between sites, of the spectators too, are taken to be faster than the step.", "known_errors": ["Against 15 barriers of small molecules on Ru, Rh, Ir and NiAl, derived from measurements (three are those of functionals that match molecular beams, one of them RPBE), the mean absolute error was 0.41 eV (46% of the mean size) in rev-vdW-DF2, 0.50 (55%) in r²SCAN+rVV10, 0.35 (39%) in optB88-vdW and 0.16 (18%) in RPBE. On average rev-vdW-DF2 put the 7 from the gas 0.56 eV (77%) too low, the 5 splittings on the surface 0.29 eV (31%) too low and the 3 recombinations 0.28 eV (22%) too high. In rev-vdW-DF2, 29 differences between them of over 0.2 eV (0.87 on average) were 58% off, and 86% had the right sign. So rev-vdW-DF2 missed our pass mark (0.2 eV and 25%, with differences under 50% off and 85% right in sign). RPBE met it. Trends between faces are barely tested. No measured case had a halogen, a precursor or a large ligand, or was on Mo or a silicide.", "In all 26 whole reactions that were checked against tabulated enthalpies (of metal halides, carbonyls and RuO₄), all four methods put the way from the gaseous precursor to the film too far uphill, by a mean 1.6 to 1.9 eV a molecule (47% to 57% of the mean size). Their spread doesn't show this error, and how it's shared among the steps is unknown.", "That check is of clean faces. Among spectators only two values were checked, water's binding among O on Ru and CO's barrier to burning among O on Rh (with 0.44 of a layer, against the measured 0.5), and the mean absolute error was 0.18 eV (20% of the mean size) in rev-vdW-DF2, 0.33 (37%) in r²SCAN+rVV10, 0.18 (21%) in optB88-vdW and 0.27 (30%) in RPBE. These are too few for a pass.", "A lower arrangement may exist. A fragment that is no step's reactant has seldom had such a start.", "Of 161 random states and tops on covered faces, a search twice as long from another seed found one lower by over 0.1 eV for 29 (18%), by 1.12 eV at most, and only a higher one for 25. It found one for 1 of the 2 that had none.", "In 14 random cases with no spin in the narrower cells, VASP's r²SCAN+rVV10 gave the saddles' heights over their two ends within 0.008 eV of this program's on average (1.0% of their mean size), and 0.04 eV at worst."], "outcome": "The top is a saddle that was converged on DFT's forces, with a negative curvature along its mode. DFT relaxations from its two sides gave the structures before and after it. Those could stop at 0.05 eV/Å, so either may be a shelf and no true minimum.", "top_above_the_reactants_eV": {"covered": {"rev-vdW-DF2": 0.38, "r²SCAN+rVV10": 0.43, "optB88-vdW": 0.39, "RPBE": 0.44, "range": "0.06 eV, 15% of their mean size (0.05 eV without RPBE)"}, "clean": {"r²SCAN+rVV10": -0.22, "optB88-vdW": -0.05, "RPBE": -0.09}}, "top_above_the_free_molecule_eV": {"covered": {"rev-vdW-DF2": -1.38, "r²SCAN+rVV10": -1.66, "optB88-vdW": -1.33, "RPBE": 0.76, "range": "2.42 eV, 189% of their mean size (0.33 eV without RPBE)", "signs": "differ, but only by RPBE's"}, "clean": {"rev-vdW-DF2": -2.16, "r²SCAN+rVV10": -2.44, "optB88-vdW": -2.12, "RPBE": -0.92}}, "rise_of_the_top_from_the_clean_face_eV": {"optB88-vdW": 0.79, "RPBE": 1.68, "signs": "agree"}, "entrance": "PET-MAD pressed the molecule through the layer onto the slab and lifted it off in several ways, and DFT relaxed only the highest point of the lowest one or two, with the height of its centre held and springs that keep its bonds from stretching far, which can raise it. A point whose layer then moved by over 0.8 Å is passed over, so the easiest way in may be lower. It lay 4.5 Å from the slab, and at -0.53 eV against the free molecule in rev-vdW-DF2. So no clear barrier over the gas was seen, but the potential may hide one further in.", "rates": {"about": "By transition-state theory, at kT/h over the highest in free energy of the top and the two sides, with no tunnelling, diffusion or count of equivalent paths. Where two fragments meet, a constant is per site, and is to be multiplied by both coverages. The adsorbate's atoms vibrate harmonically on a rigid slab, with imaginary modes and those under 50 cm⁻¹ raised to that, which understates the entropy of what is loosely bound. They leave out the layer's own vibrations and the entropy of its arrangements. The products apart have no energy here, so no rise to them is counted.", "°C": [200, 300, 400], "forward": {"rev-vdW-DF2_zero_point_change_to_the_top_eV": -0.01, "rev-vdW-DF2_prefactor_over_the_top_at_300_°C_per_s": "1.9e+12", "log10_rate_constant_per_s": {"rev-vdW-DF2": [8.3, 9.0, 9.5], "r²SCAN+rVV10": [7.7, 8.5, 9.1], "optB88-vdW": [8.2, 8.9, 9.4], "RPBE": [7.7, 8.5, 9.1], "range": [0.6, 0.5, 0.4], "range_without_RPBE": [0.6, 0.5, 0.4]}}, "from_the_gas": {"about": "Of an ideal gas that is trapped at every collision, and then either leaves or takes this step, on 15 sites a nm². It assumes a free way to where the path begins, which may be a ready hole in the layer, so the real chance may be orders of magnitude lower.", "collisions_per_site_and_s_at_10_Pa": [4000.0, 3600.0, 3400.0], "log10_chance_per_collision_if_the_way_in_is_free": {"rev-vdW-DF2": [0.0, 0.0, 0.0], "r²SCAN+rVV10": [0.0, 0.0, 0.0], "optB88-vdW": [0.0, 0.0, 0.0], "RPBE": [-13.8, -12.2, -11.1], "range": [13.8, 12.2, 11.1], "range_without_RPBE": [0.0, 0.0, 0.0]}}}, "in_rev-vdW-DF2": {"apart": {"AlI3*": "Al to 1 Ni; I to 1 Ni"}, "along_the_path": {"before": {"eV_against_the_top_on_the_structures_mesh": -0.28, "parting_Al1–I4_Å": 2.67, "bonded": "Al to 2 Al and 2 Ni; I to 1 Ni"}, "top": {"eV_against_the_top_on_the_structures_mesh": 0.0, "parting_Al1–I4_Å": 3.11, "bonded": "Al to 2 Ni; I to 1 Ni"}, "after": {"eV_against_the_top_on_the_structures_mesh": -0.07, "parting_Al1–I4_Å": 3.64, "bonded": "Al to 2 Ni; I to 1 Ni; Al to a spectator's C"}}, "at_the_top": {"bonds_to_the_slab_Å": {"Al1–Ni(s)": [2.31, 2.89], "I4–Ni(s)": [2.63]}, "own_bonds_Å": {"Al1–I2": 2.62, "Al1–I3": 2.63, "Al1–I4": 3.11}, "bader_charge_e": 0.03, "bader_charges_e": {"Al1": 1.78, "I2": -0.67, "I3": -0.67, "I4": -0.41}, "work_function_eV": {"the_layer_alone": 3.77, "with_it": 4.86}, "wavenumbers_cm-1": "58i 42 52 55 63 66 82 99 102 108 279 336", "to_the_nearest_spectators_Å": ["I4–H(l) 2.64", "I4–H(l) 2.66", "Al1–C(l) 2.81"], "structure_Å": "Al1 0.00 0.00 2.08; I2 1.63 -1.20 3.74; I3 -1.76 1.10 3.70; I4 -1.74 -2.55 2.46; Ni(s) 1.33 2.04 0.53; Ni(s) 0.01 -0.07 -0.23; Ni(s) -1.59 -2.35 -0.16; H(l) -3.64 -0.72 2.22; H(l) 0.65 -3.66 2.18; C(l) 1.59 2.28 2.53"}}, "notes": ["On the clean face, the Al–I distance is already 3.45 Å in the minimum before the saddle, which is past what counts as a bond. ", "Where a top lies below the reactants or the products, the barrier is only the rise to the higher of those.", "In RPBE the reactant lies above the free molecule at this structure, so barriers and rates from that state mean little there."], "doubts": ["Some of these results are doubtful; see the notes after them."], "notes_on_the_results": {"doubts": ["On PET-MAD 35 of 112 starts of AlI3* on the clean face broke up, so it may split as it lands. Its state is only the lowest that stayed whole.", "The top, with the layer, moves an atom of the slab by about 0.95 Å, so it doesn't simply lie on the face as that was cut."]}, "run_times": ["a search for a fragment's layers with the learned potential PET-MAD (144 atoms): 3,710 s on 16 vCPUs (Intel Xeon).", "anneals by molecular dynamics, and relaxations with a learned potential, and not DFT (88 atoms): 107 s on one shared H100.", "relaxations with a learned potential, and not DFT (88 atoms): 1 s on one shared H100.", "rev-vdW-DF2 relaxation of a slab in our DFT code, 5 runs (88 atoms): 68 to 185 s each on 16 vCPUs (AMD EPYC, Intel Xeon).", "rev-vdW-DF2 single point on a slab in our DFT code, with a search for lower electronic states, 3 runs (88 to 92 atoms): 23 to 323 s each on 16 vCPUs (AMD EPYC, Intel Xeon).", "a search for a fragment's poses with the learned potential PET-MAD (68 atoms): 404 s on 16 vCPUs (AMD EPYC).", "a search for a step's saddles with the learned potential PET-MAD, 2 runs (68 to 92 atoms): 650 to 885 s each on 16 vCPUs (AMD EPYC).", "a search for a fragment's poses among spectators with the learned potential PET-MAD (92 atoms): 1,107 s on 16 vCPUs (Intel Xeon).", "rev-vdW-DF2 search for a saddle and its ends in our DFT code, with the learned potential PET-MAD choosing the steps (92 atoms): 740 s on 16 vCPUs (Intel Xeon).", "r²SCAN+rVV10 single point on a slab in our DFT code, with a search for lower electronic states, 2 runs (88 to 92 atoms): 96 to 131 s each on 16 vCPUs (AMD EPYC).", "optB88-vdW single point on a slab in our DFT code, with a search for lower electronic states, 2 runs (88 to 92 atoms): 42 to 127 s each on 16 vCPUs (AMD EPYC, Intel Xeon).", "RPBE single point on a slab in our DFT code, with a search for lower electronic states, 2 runs (88 to 92 atoms): 33 to 40 s each on 16 vCPUs (AMD EPYC, Intel Xeon).", "rev-vdW-DF2 force constants of an adsorbate by finite differences in our DFT code (92 atoms): 288 s on 16 vCPUs (Intel Xeon)."]}